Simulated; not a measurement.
{"formula": "Ca6Si2O", "space_group": "Fm-3m", "property": "elastic stiffness", "method": {"name": "r²SCAN, from the stresses under strains of about 1% with the atoms relaxed, at 0 K", "program": "dft", "known_error": "In our tests of r²SCAN on semiconductors and insulators without moments, the bulk modulus was typically 6% from the measured one (167 crystals), and the shear modulus 4%, mostly too high (57). The strained cells have tetrahedra with Blöchl's correction."}, "notes": ["The constants are the independent ones, in Voigt's notation.", "The first three moduli are a polycrystal's, as Hill's means of Reuss's and Voigt's bounds, and they give the sound speeds and the Debye temperature. The hydrostatic bulk modulus is a single crystal's, in the limit of zero pressure. The minimum conductivity is Cahill's estimate of what vibrations alone would carry in the same solid fully disordered, at high temperature, and isn't the crystal's.", "An elastically stable crystal can still have unstable vibrations."], "caution": "The crystal's structure or ground state is in some doubt; see the notes after the results.", "structure": {"cell": {"a": 9.538}, "sites": [["Ca", "24e", 0.2462, 0, 0], ["Si", "8c", 0.25, 0.25, 0.25], ["O", "4a", 0, 0, 0]], "relaxed_in": "r²SCAN", "starting_structure": "a calculated one from the Alexandria database"}, "values": {"bulk_modulus_GPa": 47.5, "shear_modulus_GPa": 42.8, "young_modulus_GPa": 98.8, "poisson_ratio": 0.15, "elastically_stable": true, "elastic_constants_GPa": {"C11": 99.9, "C12": 21.3, "C44": 45.3}, "density_g_per_cm3": 2.39, "hydrostatic_bulk_modulus_GPa": 47.5, "bulk_modulus_bounds_GPa": [47.5, 47.5], "shear_modulus_bounds_GPa": [42.7, 42.9], "universal_anisotropy_index": 0.02, "bulk_over_shear_modulus": 1.11, "young_moduli_along_x_y_z_GPa": [92.4, 92.4, 92.4], "linear_compressibilities_along_x_y_z_per_TPa": [7.02, 7.02, 7.02], "longitudinal_sound_speed_km_per_s": 6.61, "transverse_sound_speed_km_per_s": 4.23, "mean_sound_speed_km_per_s": 4.65, "debye_temperature_K": 479, "minimum_lattice_thermal_conductivity_W_per_m_K": 1.0}, "ground_state": {"method": "r²SCAN", "program": "dft", "energy_above_hull_meV_per_atom": 89, "magnetic_order": "none"}, "notes_on_the_results": {"notes": ["The remaining notes are on the crystal's structure and ground state.", "Another structure of this formula, one from Alexandria in space group P2_1/c, lies 22 meV per atom below the crystal.", "In r²SCAN, a gap as narrow as this crystal's is often half the real one, or less."]}, "run_times": {"this_property": ["r²SCAN relaxation in a fixed cell for the elastic constants, 2 runs (9 atoms, 10×10×10 k-mesh, 3 steps): 16 to 19 s each on 16 vCPUs (AMD EPYC)."]}}